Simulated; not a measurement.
{"material": "amorphous La₈₁Al₁₄Hf₅ oxynitride with 5% N", "family": "amorphous high-κ oxides", "design": {"base": "La", "second": "Hf", "second_percent": 5, "third": "Al", "third_percent": 14, "fourth": null, "fourth_percent": 0, "nitrogen": 5}, "nominal_atomic_percent": {"Al": 5.63, "Hf": 2.01, "La": 32.56, "N": 2.99, "O": 56.81}, "method": "One cell of this glass, which learned potentials quenched from the melt and DFT then relaxed. One cell's values scatter about the glass's. Springs kept the hot anions from pairing. So fast a quench leaves more disorder than a real glass has, and the composition may really crystallise or unmix. VASP then calculated the cells in r²SCAN+rVV10 at one k-point, without spin. A cell counts as relaxed if no force is over 0.15 eV/Å. A learned potential proposes how the ions follow a strain or a field, and directions in which it slides are pinned. That can leave one cell's modulus a fifth too high. The moduli are Voigt's averages, an upper bound. Neighbours are counted within 1.32 times the cation's usual distance to its three nearest anions, and their means are over the cations. The mean bond length averages each kind of bond's median. The formation energy is from the elements' crystals and molecules, whose runs had their own cutoff and k-meshes, with no correction. The electrons' responses are plain r²SCAN's. The spectrum is of independent electrons on a finer mesh, with the empty bands raised by HSE06's shift. Tauc's line is fitted where α is 30,000 to 200,000 per cm, and no gap is given where it ends well below the cells' lowest transitions. The index is at 633 nm, from ε∞ in a finite field, with that spectrum's dispersion.", "check_against_measurements": {"summary": "Against measurements on dense films and bulk glasses of oxides and oxynitrides, this method's mean error, and its root-mean-square error in a change, were: density 1% low and 5% (45 cases); Young's modulus 18% low and 21% (29 cases); index 1% high and 3% (34 cases); dielectric constant κ 3% low and 37% (76 cases); Tauc gap 13% low and 23% (31 cases, and 1 with no value). Over amorphous materials of all sorts, they were 1% high and 2% for 50 bond lengths, and 1% high and 13% for 53 coordination numbers. No formation energy or thermal conductivity was compared.", "properties": {"density": {"bar": "met", "least_change_taken_as_resolved": "12%"}, "Young's modulus": {"bar": "missed, with an error in a change of 21% (23% among films), against a bar of 11% and 64% for predicting no change", "least_change_taken_as_resolved": "26%"}, "refractive index": {"bar": "missed, with an error in a change of 4.1% among films, against a bar of 3.5% and 19% for predicting no change", "least_change_taken_as_resolved": "7%"}, "dielectric constant κ": {"bar": "missed, with an error in a change of 37% (45% among films), against a bar of 15% and 90% for predicting no change", "least_change_taken_as_resolved": "57%"}, "Tauc gap": {"bar": "missed, with an error in a change of 23%, against a bar of 9% and 39% for predicting no change", "least_change_taken_as_resolved": "26%"}, "mean bond length": {"bar": "missed, with an error in a change of 2.7% among films, against a bar of 2% and 22% for predicting no change", "least_change_taken_as_resolved": "4%"}, "mean coordination number": {"bar": "missed, with an error in a change of 13% (15% among films), against a bar of 10% and 69% for predicting no change", "least_change_taken_as_resolved": "17%"}}}, "known_limit": "In the comparison with measurements, five of nine films with much La or Zr had a calculated κ of 1.6 to 1.8 times the measured one, though two of LaLuO₃ had a third too little. So a rise in κ that comes from adding either may not be real.", "atoms_in_the_cell": {"Al": 6, "Hf": 2, "La": 33, "N": 3, "O": 58}, "density_g_per_cm3": 5.99, "youngs_modulus_gpa": 80.007, "mean_coordination": 5.951, "mean_bond_length_angstrom": 2.376, "formation_energy_ev_per_atom": -3.497, "static_dielectric_constant": 22.554, "refractive_index": 2.057, "tauc_gap_ev": 4.412, "bulk_modulus_gpa": 84.613, "shear_modulus_gpa": 29.8, "electronic_dielectric_constant": 4.083, "hse06_gap_between_levels_at_gamma_ev": 3.761, "failures": [], "structure_from_the_learned_potential": {"cubic_cell_side_angstrom": 11.914, "positions_angstrom": {"Al": [[6.614, 5.742, 9.434], [5.512, 4.421, 3.0], [4.653, 5.799, 0.046], [8.556, 3.42, 7.968], [3.887, 9.778, 8.177], [6.357, 9.573, 4.443]], "Hf": [[8.823, 5.065, 2.612], [9.686, 1.947, 1.654]], "La": [[1.645, 9.932, 5.253], [11.25, 6.132, 8.225], [6.934, 0.134, 7.932], [2.691, 1.268, 7.647], [8.015, 6.241, 5.714], [2.275, 3.957, 1.933], [11.082, 1.39, 7.78], [3.062, 0.065, 1.38], [10.627, 3.831, 5.33], [6.611, 7.586, 2.06], [2.186, 4.34, 5.472], [7.821, 1.901, 4.784], [5.341, 9.818, 11.09], [9.061, 8.154, 11.426], [9.576, 4.059, 10.821], [5.81, 1.852, 11.618], [0.587, 6.187, 11.777], [9.653, 10.743, 4.881], [7.422, 11.161, 1.93], [4.501, 1.123, 4.545], [2.8, 8.279, 1.918], [0.439, 1.59, 11.362], [9.062, 11.872, 10.69], [10.684, 9.694, 8.066], [7.357, 8.503, 8.039], [2.794, 3.712, 10.249], [11.884, 6.963, 3.968], [1.582, 9.865, 10.458], [11.596, 10.435, 1.737], [0.732, 1.301, 4.206], [2.851, 6.91, 8.551], [4.31, 7.225, 5.227], [5.427, 3.764, 7.239]], "N": [[10.125, 1.898, 11.461], [9.813, 5.806, 4.145], [8.038, 3.925, 6.296]], "O": [[0.613, 8.254, 8.759], [0.637, 3.635, 3.767], [1.179, 6.244, 2.152], [6.632, 0.183, 10.287], [2.786, 11.057, 8.59], [11.61, 11.003, 6.339], [9.112, 0.333, 3.117], [4.819, 7.46, 0.599], [10.477, 6.239, 10.544], [4.387, 2.545, 8.931], [0.715, 8.58, 0.45], [11.177, 11.539, 9.433], [5.066, 5.39, 10.258], [6.266, 11.335, 4.379], [5.59, 10.114, 8.36], [9.733, 4.012, 1.143], [10.267, 3.902, 8.208], [7.838, 9.307, 3.496], [6.431, 8.356, 5.738], [5.394, 4.685, 1.23], [2.713, 1.802, 3.067], [7.368, 7.167, 10.108], [5.89, 2.776, 3.493], [9.612, 10.424, 0.549], [2.563, 0.111, 5.485], [11.527, 1.108, 2.005], [8.693, 1.689, 8.452], [6.071, 1.563, 6.421], [1.94, 10.464, 2.896], [0.804, 2.453, 6.311], [1.118, 11.442, 0.14], [2.271, 7.822, 4.314], [8.534, 10.574, 6.904], [3.359, 2.184, 0.099], [6.941, 5.465, 3.469], [2.931, 5.506, 0.036], [4.023, 5.086, 3.738], [1.343, 5.492, 9.456], [8.593, 6.614, 1.305], [3.367, 8.748, 6.846], [5.333, 11.859, 0.851], [3.657, 5.556, 6.869], [0.81, 3.824, 0.084], [0.278, 5.683, 6.06], [7.563, 4.197, 9.317], [9.154, 3.136, 3.374], [3.659, 8.733, 9.634], [6.375, 6.19, 7.726], [5.024, 8.791, 3.465], [3.701, 2.763, 6.058], [10.099, 1.458, 5.591], [7.845, 1.354, 0.882], [3.352, 9.898, 0.24], [7.098, 9.24, 0.506], [9.474, 7.503, 7.252], [1.226, 2.142, 9.206], [11.377, 9.33, 3.944], [8.851, 9.62, 9.592]]}}, "structure_relaxed_by_dft": {"cubic_cell_side_angstrom": 11.896, "positions_angstrom": {"Al": [[6.569, 5.771, 9.407], [5.505, 4.408, 2.96], [4.65, 5.779, 0.043], [8.532, 3.435, 7.959], [3.886, 9.749, 8.174], [6.356, 9.568, 4.421]], "Hf": [[8.798, 5.047, 2.597], [9.709, 1.955, 1.657]], "La": [[1.655, 9.9, 5.264], [11.237, 6.131, 8.219], [6.903, 0.149, 7.949], [2.722, 1.249, 7.649], [8.0, 6.24, 5.706], [2.242, 3.924, 1.931], [11.078, 1.406, 7.774], [3.037, 0.046, 1.395], [10.612, 3.825, 5.31], [6.631, 7.587, 2.066], [2.189, 4.312, 5.444], [7.811, 1.897, 4.789], [5.341, 9.796, 11.077], [9.052, 8.144, 11.396], [9.507, 4.05, 10.821], [5.772, 1.864, 11.657], [0.553, 6.16, 11.765], [9.623, 10.698, 4.87], [7.431, 11.166, 1.921], [4.51, 1.121, 4.529], [2.807, 8.218, 1.912], [0.428, 1.564, 11.333], [9.034, 11.858, 10.657], [10.685, 9.706, 8.044], [7.355, 8.517, 8.02], [2.784, 3.712, 10.247], [11.861, 6.945, 3.971], [1.572, 9.835, 10.439], [11.567, 10.416, 1.732], [0.738, 1.255, 4.211], [2.85, 6.885, 8.525], [4.329, 7.208, 5.215], [5.424, 3.759, 7.242]], "N": [[10.104, 1.893, 11.436], [9.772, 5.813, 4.126], [8.001, 3.914, 6.28]], "O": [[0.597, 8.254, 8.71], [0.6, 3.616, 3.767], [1.157, 6.213, 2.157], [6.6, 0.16, 10.31], [2.797, 11.031, 8.61], [11.611, 11.027, 6.308], [9.197, 0.295, 3.084], [4.817, 7.426, 0.64], [10.425, 6.222, 10.519], [4.398, 2.542, 8.943], [0.653, 8.551, 0.429], [11.189, 11.529, 9.416], [5.016, 5.41, 10.217], [6.314, 11.336, 4.355], [5.584, 10.101, 8.351], [9.78, 4.012, 1.148], [10.244, 3.902, 8.189], [7.839, 9.286, 3.476], [6.441, 8.348, 5.708], [5.414, 4.613, 1.173], [2.711, 1.8, 3.093], [7.295, 7.202, 10.1], [5.889, 2.783, 3.493], [9.606, 10.419, 0.521], [2.62, 0.073, 5.496], [11.57, 1.134, 1.977], [8.659, 1.71, 8.457], [6.034, 1.54, 6.426], [1.892, 10.48, 2.925], [0.828, 2.413, 6.301], [1.116, 11.405, 0.132], [2.285, 7.796, 4.3], [8.518, 10.579, 6.904], [3.326, 2.174, 0.128], [6.91, 5.473, 3.436], [2.927, 5.504, 0.075], [4.013, 5.086, 3.68], [1.333, 5.501, 9.459], [8.58, 6.572, 1.262], [3.374, 8.74, 6.824], [5.315, 11.843, 0.921], [3.65, 5.539, 6.841], [0.808, 3.806, 0.059], [0.287, 5.668, 6.06], [7.521, 4.228, 9.287], [9.122, 3.128, 3.357], [3.656, 8.696, 9.616], [6.349, 6.211, 7.696], [5.016, 8.799, 3.452], [3.705, 2.754, 6.048], [10.068, 1.48, 5.588], [7.837, 1.41, 0.917], [3.338, 9.862, 0.25], [7.099, 9.244, 0.508], [9.469, 7.512, 7.223], [1.244, 2.146, 9.186], [11.343, 9.298, 3.962], [8.857, 9.613, 9.569]]}}, "run_times": ["melt and quench on the learned potential PET-MAD-S 1.6 (with VASP's single points, to correct its pressure), 6 runs (97 to 102 atoms): 6,593 to 16,364 s each on 4 vCPUs (AMD EPYC).", "r²SCAN+rVV10 relaxation in VASP, 6 runs (97 to 102 atoms): 1,093 to 9,157 s each on 16 vCPUs (AMD EPYC, Intel Xeon).", "r²SCAN response to a field in VASP, 4 runs (97 to 102 atoms): 3,300 to 5,521 s each on 16 vCPUs (AMD EPYC).", "r²SCAN+rVV10 force constants in VASP, 4 runs (97 to 102 atoms): 1,170 to 3,433 s each on 16 vCPUs (AMD EPYC).", "r²SCAN+rVV10 elastic constants in VASP, 6 runs (97 to 102 atoms): 2,184 to 5,235 s each on 16 vCPUs (AMD EPYC, Intel Xeon).", "HSE06 levels in VASP, 4 runs (97 to 102 atoms): 561 to 657 s each on 16 vCPUs (AMD EPYC).", "r²SCAN optical spectrum in VASP, 4 runs (97 to 102 atoms): 1,363 to 2,899 s each on 16 vCPUs (AMD EPYC, Intel Xeon)."]}